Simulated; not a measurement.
{"formula": "YZrSb", "space_group": "I4/mmm", "property": "relaxed structure and formation energy", "method": {"name": "r²SCAN+rVV10", "program": "dft", "known_error": "On compounds with a large volume per atom in our tests, it missed measured formation enthalpies by 0.06 eV per atom and volumes by 1.7% on average. Its competing phases and elements may have used one too. Put on one zero, their energies agreed within 0.13 meV per atom in nine of ten, but about one magnetic run in fifty ended in another state."}, "notes": ["A learned potential took the relaxation's first steps, and DFT finished it. No distortion of lower symmetry was looked for, except any that an order of spins or orbitals brings, so the crystal may be unstable against one.", "The values with spin–orbit coupling rest on a further run, with no atom moved and the spins started along c. All the others leave it out.", "The hull is built from a list of measured and predicted phases of these elements, in the same method. Most of those were relaxed by a learned potential and then loosely by DFT, which in a few left the potential's cell as it was.", "In our tests the cohesive energies of 22 transition metals missed by 0.4 eV per atom on average, and a compound carries its elements' errors in proportion.", "The states at the Fermi level are averaged over about 0.1 eV.", "A real form can lie above another if it is made at high pressure or temperature. DFT can also misrank two forms, as r²SCAN puts rutile above anatase, and hcp Co above bcc."], "caution": "Some of these results are doubtful; see the notes after them.", "structure": {"cell": {"a": 4.261, "c": 16.618}, "sites": [["Y", "4e", 0, 0, 0.177], ["Zr", "4c", 0, 0.5, 0], ["Sb", "4e", 0, 0, 0.3676]], "relaxed_in": "r²SCAN+rVV10", "before_relaxation": {"source": "a calculated one from the Materials Project", "space_group": "I4/mmm", "cell": {"a": 4.278, "c": 16.646}, "sites": [["Y", "4e", 0, 0, 0.1764], ["Zr", "4c", 0, 0.5, 0], ["Sb", "4e", 0, 0, 0.3671]]}}, "values": {"formation_energy_eV_per_atom": -0.958, "energy_above_hull_meV_per_atom": 14, "cohesive_energy_eV_per_atom": 5.33, "band_gap_eV": 0.0, "states_at_fermi_level_per_eV_per_atom": 0.93, "unenhanced_sommerfeld_coefficient_mJ_per_K2_per_mol_of_atoms": 2.19, "density_g_per_cm3": 6.65, "volume_Å3_per_atom": 25.14, "magnetic_order": "ferromagnetic", "kind_of_order_is_decided_in_this_method": false, "net_moment_μB_per_formula_unit": 0.34, "formation_energy_with_spin_orbit_eV_per_atom": -0.958, "band_gap_with_spin_orbit_eV": 0.0, "dimensions_of_bonding": 3, "is_polar": false, "nearest_neighbours_Å": {"Zr–Zr": 3.01, "Zr–Sb": 3.06, "Y–Sb": 3.1}, "neighbours": {"Y": "5 Sb (4 at 3.10 and 1 at 3.17 Å), 4 Zr at 3.63 Å and 4 Y at 3.87 Å", "Zr": "4 Zr at 3.01 Å, 4 Sb at 3.06 Å and 4 Y at 3.63 Å [distorted cuboctahedron]", "Sb": "4 Zr at 3.06 Å and 5 Y (4 at 3.10 and 1 at 3.17 Å)"}, "lowest_mixture_of_other_formulas": [{"formula": "YSb", "space_group": "Fm-3m", "share_of_atoms": 0.667, "formation_energy_eV_per_atom": -1.405, "structure_is_from": "the Materials Project"}, {"formula": "Zr", "share_of_atoms": 0.333}], "energy_above_that_mixture_meV_per_atom": -22}, "notes_on_the_results": {"notes": ["The formation energy is relative to hcp Y (ferromagnetic in r²SCAN+rVV10, unlike the real metal; the moments lower it by about 40 meV per atom), ω-Zr (lower in r²SCAN+rVV10 than its usual form) and rhombohedral Sb.", "The crystal lies 14 meV per atom above another structure of this formula, one from OQMD in space group P4/nmm. That structure has a formation energy of −0.972 eV per atom and 25.3 Å³ per atom, and is listed with 6 atoms in its primitive cell. On its own mesh of k-points, that structure's gap is zero in r²SCAN+rVV10 (a full calculation may find another magnetic order, and a gap that differs by about 1 eV).", "The relaxed crystal is itself among the listed phases, one from the Materials Project, and the Materials Project or the COD lists a sample in its space group.", "The magnetic order is undecided, since the lowest states are too close to rank with confidence. DFT often gives a metal weak moments that the real one lacks, so this one's may not be real.", "Its states at the Fermi level have no value with spin–orbit coupling, since the ground state and the further runs with it and without it don't all have the same net moment, which may or may not be the coupling's doing."]}, "run_times": {"relaxation_and_ground_state": ["r²SCAN+rVV10 single point, 8 runs (6 atoms): from 9 s (400 k-points, light settings) to 28 s (576 k-points, spin-polarised) on 4 vCPUs (AMD EPYC), summing to 2.3 min.", "r²SCAN+rVV10 single point, 6 runs (spin-polarised): from 8 s (12 atoms, 196 k-points, light settings) to 72 s (12 atoms, 288 k-points) on 16 vCPUs (AMD EPYC), summing to 2.6 min.", "r²SCAN+rVV10 relaxation (6 atoms, 243 k-points, spin-polarised, 5 steps): 13 s on 16 vCPUs (AMD EPYC).", "r²SCAN+rVV10 single point with band energies (6 atoms, 576 k-points, bands at 157 k-points, spin-polarised): 20 s on 16 vCPUs (AMD EPYC).", "r²SCAN+rVV10 single point with density of states (6 atoms, 147 k-points, 1,176-point k-mesh for the density of states, spin-polarised): 16 s on 16 vCPUs (AMD EPYC).", "r²SCAN+rVV10+SOC single point with density of states (6 atoms, 147 k-points, 1,176-point k-mesh for the density of states): 51 s on 16 vCPUs (AMD EPYC).", "Together these used 77 vCPU-minutes."]}}